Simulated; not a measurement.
{"conductor": "Al3Sc (L12)", "grain_boundary": "asymmetric 35.4° boundary (1 -4 1)/(-11 -4 5) (Σ27)", "guest": "N", "series": ["1.88 guests per nm² at the asymmetric 35.4° boundary (1 -4 1)/(-11 -4 5) (Σ27) of Al3Sc (L12)"], "method_of_the_energies": "Plane-wave PAW DFT in our DFT code, at 0 K, without vibrations or spin–orbit coupling. The periodic cell has 396 atoms, and two boundaries about 16 Å apart, which an inversion makes alike. r²SCAN relaxed its atoms (to 0.015 eV/Å, on a coarser mesh, and without the program's test for saddles) and its third vector. The energies are single points on a mesh of 10 k-points in the whole zone, in a single layer along the normal, with a Gaussian smearing of 0.15 eV extrapolated to none, and with the search for lower electronic states on. Those in PBEsol and RPBE are on r²SCAN's structures, scaled evenly to each method's own bulk volume. The plane waves fade out smoothly around 540 eV in r²SCAN, 510 eV in PBEsol and 510 eV in RPBE. The segregation energy is the mean cost of moving a guest to the boundary from the perfect crystal, so a negative one favours the boundary. In the perfect crystal the guest is taken as an added atom, and has the lowest of 2 forms that r²SCAN relaxed, in holes that a learned potential proposed. That cell is fixed, and has 144 sites and 56 k-points. Any of the host's formula units that are gained or lost count at the bulk's energy. The clean boundary has the same cutoffs and k-points.", "method_of_the_resistance": "Landauer transmission at zero bias between two semi-infinite perfect crystals, from plane-wave PAW DFT in our DFT code, in r²SCAN, PBEsol and LAK (the meta-GGA of Lebeda, Aschebrock and Kümmel), all on one structure. The junction's potential comes from a slab of 574 atoms, with about 15 Å or more of each crystal, k-points that span 38 Å or more, a Gaussian smearing of 0.1 eV and no search for lower electronic states. Each crystal's potential comes from a bulk run of its own. The plane waves fade out smoothly around 540 eV in r²SCAN, 510 eV in PBEsol and 570 eV in LAK. The conductance per area, G, is averaged over the electrons' energies at 300 K, with the atoms at rest, and is summed over 26 inequivalent k-points in r²SCAN, on a fixed mesh of 8×6. With G₁ and G₂ the perfect crystals' ballistic conductances, the specific resistance is 1/G − (1/G₁ + 1/G₂)/2, a formula that takes the arriving electrons' directions to be randomised. 1 fΩ m² is 10⁻¹⁵ Ω m². The junction is one boundary of the periodic cell, cut midway to the next on each side, and not relaxed again. The program's second, refined self-consistent run was left out.", "structure_found_by": "The clean boundary is the lowest that r²SCAN relaxed after a search on learned potentials. Each of its repeats was given 4 guests. 4 independent searches, and one more from their best, made 7,668 trials on the learned NEP89 and PET-MAD-XS, many with annealing, that varied the guests' places and the host's atoms. The learned PET-MAD ranked the best, and another learned potential annealed the lowest again. r²SCAN relaxed 19 candidates, and this is the lowest that ended soundly, as the relaxation's mesh ranked them. No larger repeat was tried, and the search kept the boundary to a layer about 10 Å thick. The host could rebuild, so the added resistance includes any change of the host's own form, and the segregation energy any gain that the clean boundary's search had missed.", "tests": "For three lone O and C atoms at such boundaries in Ru and Cu, finer meshes at the boundary changed the segregation energy by at most 0.025 eV (2.5%). A finer sum over k-points, with 15 Å of each crystal in place of 11, changed the added resistance by at most 3% of itself. Thicker grains weren't tested with a guest. Without one, grains about 1.7 times as thick changed the resistance by 7% in MoSi2, by 4% in Cu and by under 2% in seven other conductors. On 15 ordered grain boundaries in 11 conductors, 25 Å of each crystal in the slab changed the resistance by at most 0.5%. As a second code, SIESTA with TBtrans repeated 21 of our smaller general boundaries and faults in PBEsol, on the same structures and by the same formula. Of those, 9 had guests, and all were drawn at random. Our DFT code's whole resistance differed from SIESTA's by a median 0.9%, and by at most 19%.", "lab_check": "We found no usable measurement of what a known amount of an impurity adds to a boundary's resistance. On elemental metals' clean boundaries this method missed its lab check, as in earlier studies, since real polycrystals resisted up to several times as much. These energies haven't been compared with measurements.", "geometry": {"chosen": "At random, from the boundaries with unlike planes on the two sides that fit a small periodic cell, are turned by over 15° and lie over 10° from a symmetric one, leaving out those near Σ3 to Σ11. It stands for a general boundary, but isn't a draw from a real film's.", "lower grain": {"plane": "(1 -4 1)", "along_x": "[-1 -1 -3]"}, "upper grain": {"plane": "(-11 -4 5)", "along_x": "[-1 -1 -3]"}, "disorientation_deg": 35.4, "that_smallest_equivalent_rotation's_axis_from_the_boundary's_normal_deg": 18, "sigma": 27, "largest_strain_of_either_grain_in_the_plane_percent": 0.0, "r²SCAN_lattice_constants_A": [4.087, 4.087, 4.087]}, "doubts": ["Some of these results are doubtful; see the notes after them."], "guests_per_nm2": 1.88, "segregation_energy_eV": {"r²SCAN": -1.35, "PBEsol": -1.23, "RPBE": -1.18}, "resistance": {"r²SCAN": {"specific_resistance_fOhm_m2": 1.88, "conductance_per_fOhm_m2": 0.275, "perfect_crystal's_ballistic_conductance_per_fOhm_m2": {"lower grain": 0.577, "upper grain": 0.564}, "percent_of_channels_reflected": {"lower grain": 52.4, "upper grain": 51.3}, "percent_that_must_reflect_for_want_of_a_channel_at_the_same_wavevector_of_this_cell": {"lower grain": 6.0, "upper grain": 4.0}, "change_in_the_resistance_on_every_other_k_point_percent": 0.1}, "PBEsol": {"specific_resistance_fOhm_m2": 1.85, "conductance_per_fOhm_m2": 0.2779, "perfect_crystal's_ballistic_conductance_per_fOhm_m2": {"lower grain": 0.579, "upper grain": 0.568}, "percent_of_channels_reflected": {"lower grain": 52.0, "upper grain": 51.0}, "percent_that_must_reflect_for_want_of_a_channel_at_the_same_wavevector_of_this_cell": {"lower grain": 6.0, "upper grain": 4.0}, "change_in_the_resistance_on_every_other_k_point_percent": -0.3}, "LAK": {"specific_resistance_fOhm_m2": 1.91, "conductance_per_fOhm_m2": 0.2729, "perfect_crystal's_ballistic_conductance_per_fOhm_m2": {"lower grain": 0.576, "upper grain": 0.563}, "percent_of_channels_reflected": {"lower grain": 52.6, "upper grain": 51.5}, "percent_that_must_reflect_for_want_of_a_channel_at_the_same_wavevector_of_this_cell": {"lower grain": 6.0, "upper grain": 4.0}, "change_in_the_resistance_on_every_other_k_point_percent": -0.1}}, "its_range_across_methods_as_percent_of_their_mean": 2.9, "resistivity_that_one_such_boundary_across_a_line_every_10_nm_would_add_uOhm_cm": {"r²SCAN": 18.8, "PBEsol": 18.5, "LAK": 19.1}, "the_clean_boundary": {"r²SCAN_energy_J_m2": 1.17, "specific_resistance_fOhm_m2": {"r²SCAN": 1.77, "PBEsol": 1.74, "LAK": 1.78}}, "added_resistance": {"fOhm_m2": {"r²SCAN": 0.118, "PBEsol": 0.111, "LAK": 0.126}, "as_percent_of_the_clean": {"r²SCAN": 6.7, "PBEsol": 6.4, "LAK": 7.0}, "agreement": "Every method has the resistance rise.", "fOhm_m2_on_every_other_k_point": {"r²SCAN": 0.121, "PBEsol": 0.106, "LAK": 0.131}}, "the_boundary": {"about": "In r²SCAN, against the perfect crystal with as many atoms. An atom is disturbed if its dozen or so nearest neighbours lie, as a root mean square, over 0.29 Å from their places on either side, where one of the wrong element counts as missing. Those counts, the distances and the holes are of the host's atoms alone. A guest's neighbours reach to 1.25 times its shortest bond to another element, allowing for the atoms' sizes.", "guests": [{"height_over_the_boundary's_plane_A": 1.4, "neighbours_A": [["Al", 1.93], ["Al", 1.94], ["Sc", 2.13], ["Sc", 2.18], ["Sc", 2.4], ["Sc", 2.46]], "Voronoi_volume_A3": 10.2}, {"height_over_the_boundary's_plane_A": 0.2, "neighbours_A": [["Al", 1.98], ["Al", 2.03], ["Al", 2.09], ["Sc", 2.16], ["Sc", 2.19], ["Sc", 2.22]], "Voronoi_volume_A3": 9.6}, {"height_over_the_boundary's_plane_A": 0.5, "neighbours_A": [["Al", 1.91], ["Al", 1.96], ["Sc", 2.11], ["Sc", 2.32], ["Sc", 2.33], ["Sc", 2.5]], "Voronoi_volume_A3": 10.3}, {"height_over_the_boundary's_plane_A": 0.9, "neighbours_A": [["Al", 1.87], ["Al", 1.97], ["Al", 1.98], ["Sc", 2.17], ["Sc", 2.42], ["Sc", 2.49]], "Voronoi_volume_A3": 9.8}], "the_guest_in_the_bulk": {"sort": "an added atom", "neighbours_A": [["Al", 2.02], ["Al", 2.02], ["Al", 2.02], ["Al", 2.02], ["Sc", 2.16], ["Sc", 2.16]], "Voronoi_volume_A3": 8.8}, "with_the_guests": {"repeat's_area_A2": 212.6, "excess_volume_A3_per_A2": 0.44, "disturbed_atoms_per_nm2": 32.9, "thickness_of_their_layer_A": 7.5, "change_in_pairs_within_3.49_A_per_nm2": {"Al–Al": -9.4, "Al–Sc": -10.3, "Sc–Sc": 3.8}, "shortest_distances_A": {"Al–Al": {"here": 2.52, "in_the_bulk": 2.89}, "Al–Sc": {"here": 2.73, "in_the_bulk": 2.89}, "Sc–Sc": {"here": 2.99, "in_the_bulk": 4.09}}, "roomiest_hole's_distance_to_its_atoms_A": {"here": 2.4, "in_the_bulk": 2.04}}, "clean": {"repeat's_area_A2": 212.6, "excess_volume_A3_per_A2": 0.44, "disturbed_atoms_per_nm2": 32.5, "thickness_of_their_layer_A": 7.0, "change_in_pairs_within_3.49_A_per_nm2": {"Al–Al": -8.9, "Al–Sc": -9.4, "Sc–Sc": 3.3}, "shortest_distances_A": {"Al–Al": {"here": 2.54, "in_the_bulk": 2.89}, "Al–Sc": {"here": 2.73, "in_the_bulk": 2.89}, "Sc–Sc": {"here": 3.22, "in_the_bulk": 4.09}}, "roomiest_hole's_distance_to_its_atoms_A": {"here": 2.42, "in_the_bulk": 2.04}}}, "structure": {"repeat_in_the_plane_A": [[13.5538, 0.0, 0.0], [-6.1608, 15.6828, 0.0]], "lower_crystal": {"fills_the_heights_below_A": -0.241, "vectors_A": [[2.4643, 5.2276, 0.0], [-11.0895, 5.2276, 0.0], [-3.6965, -1.4521, 0.9632]], "atoms_A": [["Sc", -0.616, 6.68, -0.963], ["Al", -3.08, 6.244, -2.408], ["Al", -3.08, 7.841, 0.0], ["Al", -1.848, 8.858, -2.408]]}, "atoms_between_A": [["Al", 7.998, 2.616, -0.021], ["Sc", 9.227, 5.229, -0.012], ["Al", -3.08, 7.841, 0.0], ["Sc", 6.777, 0.0, 0.0], ["Sc", -1.834, 10.454, 0.012], ["Al", -0.605, 13.066, 0.021], ["Al", -0.613, 1.886, 0.456], ["Al", 0.614, 4.499, 0.471], ["Al", 5.555, 14.955, 0.476], ["Al", 4.333, 12.339, 0.485], ["Al", 1.849, 7.099, 0.488], ["Al", 3.092, 9.734, 0.494], ["Al", 6.764, 6.39, 0.924], ["Sc", 5.537, 3.767, 0.938], ["Al", 4.305, 1.151, 0.955], ["Sc", 8.007, 8.996, 0.963], ["Al", -4.308, 11.616, 0.978], ["Sc", -3.076, 14.231, 0.992], ["Al", 10.458, 3.053, 1.41], ["Al", -1.846, 5.68, 1.424], ["Al", 9.249, 0.45, 1.425], ["Al", 1.861, 13.507, 1.455], ["Al", -0.609, 8.278, 1.48], ["Al", 0.628, 10.883, 1.487], ["Sc", 4.297, 7.548, 1.931], ["Sc", 1.824, 2.308, 1.931], ["Al", 5.552, 10.162, 1.939], ["Al", 3.074, 4.915, 1.955], ["Sc", 6.783, 12.792, 1.965], ["Al", -5.539, 15.395, 1.965], ["Al", 9.232, 6.832, 2.372], ["Al", 7.976, 4.212, 2.404], ["Al", -3.05, 9.45, 2.413], ["Al", 6.786, 1.605, 2.428], ["Al", -1.818, 12.044, 2.433], ["Al", -0.605, 14.687, 2.437], ["Sc", 11.704, 0.878, 2.836], ["Al", -0.634, 3.492, 2.87], ["Sc", 0.599, 6.098, 2.902], ["Al", 1.846, 8.709, 2.917], ["Sc", 3.111, 11.35, 2.926], ["Al", 4.347, 13.956, 2.928], ["Al", 5.578, 5.394, 3.32], ["Al", 4.325, 2.653, 3.324], ["Al", 6.765, 7.973, 3.359], ["Al", 8.012, 10.604, 3.361], ["Al", -4.309, 13.229, 3.396], ["Al", 3.061, 0.144, 3.415], ["Sc", 10.446, 4.686, 3.765], ["Sc", 1.909, 15.12, 3.819], ["Al", 9.233, 2.055, 3.839], ["Al", 0.639, 12.513, 3.893], ["Al", -1.843, 7.24, 3.902], ["Sc", -0.606, 9.812, 3.965], ["Al", 1.724, 3.854, 4.335], ["Al", 3.011, 6.579, 4.366], ["Al", 4.32, 9.122, 4.368], ["Al", 5.557, 11.748, 4.371], ["Al", 6.802, 14.423, 4.44], ["Al", 0.569, 1.304, 4.454], ["Sc", 9.274, 8.425, 4.729], ["Al", -3.047, 11.041, 4.812], ["Al", 7.992, 5.853, 4.813], ["Sc", -1.875, 13.668, 4.824], ["Al", 5.607, 0.537, 4.835], ["Sc", 6.688, 3.221, 4.942], ["Al", 11.68, 2.511, 5.173], ["Al", 1.923, 10.348, 5.219], ["Al", 4.401, 15.614, 5.28], ["Al", 4.168, 4.372, 5.312], ["Al", -0.698, 5.129, 5.361], ["Al", 3.155, 13.013, 5.421], ["Al", 0.569, 7.547, 5.564], ["Al", 6.769, 9.538, 5.713], ["Sc", 8.079, 12.214, 5.753], ["Sc", 5.5, 6.914, 5.826], ["Sc", 3.187, 1.728, 5.832], ["Al", -4.351, 14.888, 5.912], ["Al", 9.16, 3.718, 6.091], ["Al", -0.628, 11.553, 6.206], ["Al", 0.742, 14.057, 6.269], ["Al", 8.0, 0.944, 6.295], ["Al", 10.435, 6.195, 6.32], ["Al", -1.837, 8.632, 6.674], ["Al", 5.667, 13.183, 6.757], ["Al", 3.073, 8.017, 6.791], ["Sc", 2.046, 5.219, 6.808], ["Sc", 4.227, 10.636, 6.842], ["Al", 0.079, 3.15, 6.85], ["Al", 9.283, 10.086, 7.009], ["Al", 8.16, 7.571, 7.161], ["Sc", 12.904, 0.286, 7.227], ["Al", -1.436, 15.027, 7.255], ["Al", 10.368, 1.928, 7.386], ["Al", 0.857, 9.673, 7.407], ["Al", 7.152, 5.198, 7.467], ["Al", -2.917, 12.625, 7.477], ["Al", 4.763, 3.902, 7.736], ["Al", 2.171, 12.522, 7.994], ["Sc", 3.909, 14.928, 8.021], ["Al", 6.807, 10.845, 8.025], ["N", 8.693, 0.949, 8.149], ["Al", 2.07, 2.333, 8.248], ["Sc", -1.17, 5.708, 8.373], ["N", 5.841, 14.187, 8.436], ["Al", 1.188, 7.216, 8.502], ["Al", 9.898, 4.35, 8.557], ["Sc", 7.428, 2.717, 8.585], ["Al", -0.302, 11.808, 8.744], ["Al", 7.558, 13.404, 8.753], ["N", 11.35, 1.228, 8.818], ["Al", 4.801, 1.316, 8.837], ["Al", 5.997, 7.539, 8.839], ["Sc", -3.798, 15.231, 8.926], ["Al", -2.543, 10.311, 8.93], ["Al", 3.669, 6.107, 9.091], ["Sc", 1.174, 15.303, 9.167], ["Al", 8.501, 9.072, 9.26], ["Al", 12.32, 2.862, 9.329], ["N", 2.721, 13.779, 9.361], ["Al", 1.176, 4.538, 9.457], ["Sc", 4.769, 12.43, 9.504], ["Al", 2.492, 10.439, 9.564], ["Al", 9.68, 1.438, 9.856], ["Sc", -0.136, 9.172, 9.95], ["Al", -2.585, 7.75, 9.952], ["Al", -1.36, 14.021, 9.988], ["Sc", 8.492, 6.315, 10.041], ["Al", 6.073, 4.813, 10.128], ["Al", -3.731, 12.528, 10.176], ["Al", 4.915, 9.601, 10.391], ["Sc", 3.588, 3.339, 10.395], ["Sc", 12.197, 0.024, 10.414], ["Al", 7.333, 11.192, 10.545], ["Al", 1.1, 1.669, 10.574], ["Al", 2.423, 8.069, 10.774], ["Al", -0.138, 6.58, 10.936], ["Sc", 1.212, 12.783, 10.938], ["Al", 10.987, 5.101, 10.969], ["Al", 3.505, 14.454, 10.99], ["Al", 8.548, 3.623, 11.101], ["Al", 6.121, 2.039, 11.162], ["Al", -1.321, 11.397, 11.274], ["Al", 3.62, 0.577, 11.398], ["Sc", -3.766, 9.94, 11.523], ["Al", -5.027, 14.698, 11.564], ["Al", 7.295, 8.457, 11.583], ["Sc", 4.881, 6.947, 11.625], ["Al", 2.376, 5.452, 11.837], ["Al", 6.023, 13.249, 11.911], ["Sc", -0.113, 3.918, 11.946], ["Al", 3.606, 11.688, 12.04], ["Al", 11.016, 2.413, 12.125], ["Al", 1.159, 10.225, 12.232], ["Al", -0.06, 15.087, 12.249], ["Sc", 8.537, 0.954, 12.326], ["Al", -1.341, 8.735, 12.418], ["Al", 9.767, 7.25, 12.506], ["Al", 7.299, 5.783, 12.615], ["Sc", -2.557, 13.602, 12.621], ["Al", 4.851, 4.283, 12.756], ["Al", 8.539, 12.116, 12.864], ["Al", 2.362, 2.749, 12.921], ["Sc", 6.061, 10.592, 13.023], ["Al", -0.105, 1.227, 13.049], ["Al", 3.613, 9.086, 13.148], ["Al", 4.858, 15.462, 13.267], ["Sc", 1.13, 7.589, 13.334], ["Al", 2.356, 13.926, 13.408], ["Al", -1.338, 6.084, 13.463], ["Sc", 9.755, 4.591, 13.566], ["Al", -0.078, 12.456, 13.595], ["Al", 7.293, 3.116, 13.708], ["Sc", 4.855, 1.589, 13.82], ["Al", -2.552, 10.954, 13.838], ["Al", 8.519, 9.436, 13.993], ["Al", 2.371, 0.107, 14.016], ["Al", 6.053, 7.941, 14.11], ["Sc", 7.305, 14.281, 14.228], ["Al", 3.608, 6.442, 14.258], ["Al", 1.145, 4.928, 14.401], ["Al", 4.821, 12.774, 14.425], ["Al", -1.323, 3.428, 14.525], ["Sc", 2.373, 11.275, 14.614], ["Al", 9.77, 1.94, 14.696], ["Al", -0.084, 9.775, 14.784], ["Al", 7.295, 0.431, 14.84], ["Sc", -2.562, 8.282, 14.945], ["Al", -1.31, 14.624, 15.001], ["Al", 8.529, 6.776, 15.058], ["Sc", 6.07, 5.285, 15.189], ["Al", -3.781, 13.133, 15.224], ["Al", 3.613, 3.776, 15.346], ["Al", 7.296, 11.619, 15.415], ["Sc", 1.146, 2.275, 15.496], ["Al", 4.823, 10.111, 15.592], ["Al", 12.227, 0.766, 15.646], ["Al", 2.379, 8.611, 15.744], ["Sc", 3.587, 14.946, 15.828], ["Al", -0.093, 7.111, 15.889], ["Al", 1.139, 13.456, 16.015], ["Al", 10.997, 5.615, 16.015]], "upper_crystal": {"fills_the_heights_above_A": 16.095, "vectors_A": [[-13.5538, 0.0, 0.0], [6.1608, -15.6828, 0.0], [-4.9287, -3.001, 0.3211]], "atoms_A": [["Sc", 9.765, -0.726, 15.854], ["Al", 7.3, -2.227, 16.015], ["Al", 7.3, 0.436, 14.891], ["Al", 8.532, -1.743, 13.446]]}}, "notes_on_the_results": {"doubts": ["The host has changed its form, which the added resistance includes. With the guests taken out again, r²SCAN relaxes it to 0.93 eV a repeat above the clean form, where it has 1.77 fΩ m² against the clean form's 1.77.", "Fewer than two of the independent searches ended on a form that r²SCAN puts within 0.03 J/m² of this one, so a lower one may well exist."]}, "run_times": ["search for the boundary's low forms, on the learned potentials NEP89, PET-MAD-XS and PET-MAD, 5 runs: 9,219 to 9,343 s each on 32 vCPUs (AMD EPYC).", "anneals by molecular dynamics, and relaxations with a learned potential, and not DFT (396 atoms): 610 s on one shared H100.", "r²SCAN relaxation of a form of the boundary, in our DFT code, 19 runs (396 atoms): 17 to 33 s each on one H100.", "r²SCAN single points of the grains' perfect crystals, in our DFT code (4 atoms): 10 s on one H200.", "r²SCAN relaxation of the clean boundary, in our DFT code (388 atoms): 11 s on one H200.", "relaxations of the guest in the perfect crystal's holes, on the learned potential PET-MAD (145 atoms): 102 s on 32 vCPUs (Intel Xeon).", "r²SCAN relaxation of the guest in the perfect crystal, in our DFT code, 2 runs (145 atoms): 378 to 438 s each on 16 vCPUs (AMD EPYC 9755, Intel Xeon).", "r²SCAN single point of the perfect supercell, in our DFT code, 2 runs (144 atoms): 13 to 31 s each on one H200.", "r²SCAN single point of the guest in the perfect crystal, in our DFT code (145 atoms): 58 s on one H100.", "PBEsol relaxation of the bulk, in our DFT code (4 atoms): 6 s on 16 vCPUs (AMD EPYC).", "PBEsol single point of the guest in the perfect crystal, in our DFT code (145 atoms): 36 s on one H100.", "PBEsol single point of the perfect supercell, in our DFT code (144 atoms): 38 s on one H200.", "RPBE relaxation of the bulk, in our DFT code (4 atoms): 6 s on 16 vCPUs (AMD EPYC).", "RPBE single point of the guest in the perfect crystal, in our DFT code (145 atoms): 43 s on one H100.", "RPBE single point of the perfect supercell, in our DFT code (144 atoms): 21 s on one H200.", "r²SCAN single point of the bicrystal with its guests, in our DFT code (396 atoms): 70 s on one H100.", "r²SCAN single points of the grains' perfect crystals, in our DFT code (4 atoms): 15 s on one H100.", "PBEsol single point of the bicrystal with its guests, in our DFT code (396 atoms): 39 s on one H100.", "PBEsol single points of the grains' perfect crystals, in our DFT code (4 atoms): 11 s on one H100.", "RPBE single point of the bicrystal with its guests, in our DFT code (396 atoms): 23 s on one H100.", "RPBE single points of the grains' perfect crystals, in our DFT code (4 atoms): 14 s on one H100.", "r²SCAN single point of the bicrystal, in our DFT code (388 atoms): 67 s on one H100.", "PBEsol single point of the bicrystal, in our DFT code (388 atoms): 35 s on one H100.", "RPBE single point of the bicrystal, in our DFT code (388 atoms): 36 s on one H100.", "r²SCAN transmission in our DFT code, 3 runs (570 to 574 atoms): 952 to 979 s each on one H100.", "PBEsol transmission in our DFT code, 2 runs (570 to 574 atoms): 851 s each on one H100.", "LAK transmission in our DFT code, 2 runs (570 to 574 atoms): 1,071 to 1,101 s each on one H100.", "r²SCAN relaxation of the boundary with its guests taken out again, in our DFT code (388 atoms): 24 s on one H100."]}